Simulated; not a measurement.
{"film": "amorphous In–Zn oxide (In:Zn = 1:1)", "defect": "one added H", "series": "Added H atoms in amorphous In–Zn oxide (In:Zn = 1:1), from site to site", "method": "Plane-wave PAW DFT in our DFT code, at the one k-point (¼, ¼, ¼) and at the film's own fixed lattice. r²SCAN found the structures, with the middle of a smooth cutoff at 330 eV in the searches and then at 540 eV. HSE06, DD-PBE0 and HISS are single points at those structures, at 510 eV. DD-PBE0 has 1/ε∞ = 0.248 of exact exchange, by the film's calculated ε∞, and HISS is a double range-separated hybrid. An even number of electrons was relaxed without spin, and then tested for a lower magnetic state in r²SCAN, but in the hybrids only at saddles with a narrow gap. \"HSE06, relaxed\" is no single point, but has each structure converged again in HSE06. At each charge DFT relaxed starting structures about the site, and for a full shell that stayed there a learned potential proposed more. The lowest form at the site was taken, which needn't be the lowest in the cell. Where hops were searched, it then settled, step by step, into any lower minimum that it reaches with its electrons kept, either over less than 0.2 eV or, if that minimum is no hop away, by a way no higher than its lowest hop. Values are for the settled form unless they say otherwise. H was searched throughout one sphere, of radius 3.5 Å about an O, so its forms lie at different places. At +1 it's a hydroxyl. At −1 it was searched as H⁻ on metal, and separately as a hydroxyl beside two electrons that metals trap within 4.2 Å of the H, and a level takes the lower of those in each method unless it says otherwise. That second search mostly began by drawing two metals together as the O between them made way. It had no learned potential, hops or settling, so how fast its form arises is unknown, and charge 0 wasn't started from it. A formation energy has the Fermi level at the conduction edge, counts O from ½O₂ and H from ½H₂ at rest, and has Kumagai and Oba's correction for a charge's images. A level (q/q′) is the Fermi level at which those charges tie. Levels are counted from the same method's conduction edge in the perfect cell, with its atoms at rest, so a negative one is in the gap and a positive one in the band. That edge is at Γ, from a 2×2×2 mesh. Electrons that spread over more than a quarter of the atoms are the band's, and give no value. Atoms' shares and charges, lengths and harmonic wavenumbers are r²SCAN's. A free energy adds the ideal gas and three modes for each atom that comes or goes, and no other change in the film's vibrations or edges. To see whether the glass itself had relaxed, each full shell's form was undone, with any missing O put back in the best of up to 25 holes. A form one hop away wasn't, and may include such a gain. It's the end of one of the lowest few hops, and others may end lower. In, Ga and Zn count as bonded to O within 2.65, 2.35 and 2.5 Å, and to H within 2.45, 2.2 and 2.25. A bond to O is broken or made if it passes that by 0.15 Å on both sides. Coordinates are in Å from the O, the vacant site, the H or the middle of two H.", "film's_making": "The film is modelled by 7 cubic, periodic and stoichiometric cells of 162 atoms, with no surface and no hydrogen of their own. A learned potential cooled each from a melt, at 10 K/ps from 1,900 to 700 K, at no pressure. 5 more of this film's cells were dropped for beginning to crystallise. r²SCAN relaxed the cells to zero pressure, though a cube keeps a shear stress of about 1 GPa, and aged them: it put a vacancy (neutral, and +2) or a proton at each O, or a hydride beside each metal atom, relaxed, undid that and relaxed again, and kept any form that was over 0.04 eV lower with no O–O or metal–metal bond. A wider search can still find lower ones. A sputtered or ALD film isn't made so, and its structure may differ.", "known_errors": "At 34 sites r²SCAN's search was repeated with twice the effort and another seed. Of their 60 forms, 49 kept their energy within 0.05 eV. Seven came out lower, by up to 0.4 eV (about 30% of r²SCAN's gap), and four higher, by up to 0.75. Forms in five compositions were relaxed again in cells eight times as large, in r²SCAN at the lower cutoff and with no new search. Some bare vacancies then gave their electrons to the band, and fell by 0.4 to 1.5 eV (30% of r²SCAN's gap or more), so the small cell can hold forms that a film wouldn't. They were all three neutral ones whose filled level lay within 0.3 eV of the conduction edge, three of 13 from there to 0.7, and seven of nine at +1 within 0.6, but none of 13 deeper forms. With electrons kept at the defect, 39 levels moved by 0.05 eV (root mean square; 4% of that gap), and 81 formation energies by 0.06, but 20 others, in which more than five atoms move over 0.5 Å, by 0.18 (15%). At the same structures, 16 r²SCAN levels differed in VASP by 0.04 eV, and 40 formation energies by 0.07 (root mean squares; 3 and 5% of the gap). From each method's conduction edge, 29 levels lay on average 0.57 eV higher in r²SCAN than in the RPA with G₀W₀'s edge, and 0.40 higher in HSE06 (19 and 14% of G₀W₀'s gap). DD-PBE0's and HISS's differed from the RPA's by 2 and 5% of it (root mean squares), though their gaps are 17% wider. Those tests were made before the hydroxyl was searched at −1. With about twice the starts its energy stayed within 0.05 eV at 17 of 24 sites, fell at six, by up to 0.3 eV (about 25% of r²SCAN's gap), and rose at one, by 0.4. A site then also starts from the whole cell's other minima, which lowered about one in eight, by a median of 0.3 eV and up to 1.2. Others may be missed by as much. In cells eight times as large, 20 forms with two electrons trapped beside one H were relaxed again too. Five of the nine whose filled level lay over r²SCAN's conduction edge or within 0.3 eV of it gave them to the band, but none of 11 deeper ones. With their electrons kept, their levels moved by 0.05 eV (root mean square; 3% of r²SCAN's gap). With the hydroxyl, 13 r²SCAN levels differed in VASP by 0.02 eV (2% of the gap), and 11 lay on average 0.57 eV over the RPA's, HSE06's 0.36 over, DD-PBE0's 0.04 under and HISS's 0.06 over (19, 12, 1 and 2% of G₀W₀'s gap). The correction for images puts its whole charge at the H, which by a model of two point charges lowers its level by about 0.02 eV.", "lab_check": "We found no measured thermodynamic level or formation energy of this defect in an amorphous film, so those and their trends with composition are unchecked. r²SCAN and HSE06 make H a shallow donor in crystalline ZnO, In₂O₃ and β-Ga₂O₃, as H or muonium is observed to be, while DD-PBE0 and HISS put its (+1/−1) level 0.3 eV under β-Ga₂O₃'s conduction edge. In dense amorphous InGaZnO₄ each method makes the lowest H⁺ stabler than the lowest H⁻ up to the conduction edge, in all eight cells, and in HSE06 no neutral atom was stable at any of 58 sites, as measured carriers and muons imply. A hydroxyl beside two trapped electrons, which was searched after that check, is stabler than the cell's lowest H⁺ at the edge in one of them in DD-PBE0 and HISS, and in none in r²SCAN or HSE06. With no bar set, H⁻'s filled level there (at the 50 or so sites where it stood out from the valence band) was on average 27% shallower in HSE06 than a measured state that grows with H but may be OH's, and 3 to 6% deeper in HISS and DD-PBE0. Five of hydrogen's harmonic wavenumbers in crystalline ZnO and In₂O₃ were 5.3% from measured ones in r²SCAN (root mean square, with the stretches' anharmonicity taken out), which just misses our bar of 5%. HSE06's gap of amorphous InGaZnO₄ is 21% under measured ones, and DD-PBE0's and HISS's are 8 to 9% over.", "cell": {"atoms": "In36 Zn36 O90", "side_Å": 12.68, "film's_density_g/cm³": 6.32}, "site": "cell 3, site 139, an O that was chosen at random, apart from its cell's others", "cell's_gap_eV": {"r²SCAN": 0.83, "HSE06": 1.87, "DD-PBE0": 2.53, "HISS": 2.76, "HSE06, relaxed": 1.94}, "calculated_static_permittivity_in_the_correction": 14.6, "charges": [{"charge": "+1", "starting_structures": "51, of which 14 went to another place or bonding", "hydrogen_is": "a hydroxyl", "hydrogen": [{"nearest_O_Å": 1.04, "next_O_Å": 1.45, "between_those_O_Å": 2.49, "nearest_O's_metals": "In at 2.12 Å (5 O), In at 2.16 Å (5 O), Zn at 2.46 Å (5 O)", "Bader_charge_e": 0.62}], "from_the_chosen_site_Å": 3.46, "film's_change": {"furthest_move": "Zn by 1.17 Å", "move_over_0.5_Å": "4 Zn and 5 O", "bonds_broken": "2 In–O and 6 Zn–O", "bonds_made": "4 Zn–O"}, "atoms_within_3.5_Å_xyz": "H 0.00 0.00 0.00; O 0.25 0.70 -0.73; O -0.31 -1.11 0.88; Zn -1.90 -0.19 1.42; In 2.18 -0.02 -1.23; O -1.28 1.66 1.47; Zn -0.83 -2.48 -0.31; In -0.98 0.25 -2.45; Zn 1.29 -1.48 1.87; Zn -1.38 2.49 -0.31; O 2.72 -1.27 0.40; O -1.39 -1.82 -2.18; In 0.59 2.12 2.27; O 2.31 1.94 1.21; O -2.52 1.38 -1.53; O 0.93 -0.18 -3.18; O 1.26 0.04 3.23", "H's_wavenumbers_cm⁻¹": [2302, 1313, 1122], "formation_energy_eV": {"r²SCAN": -1.37, "HSE06": -1.36, "DD-PBE0": -1.06, "HISS": -1.16, "HSE06, relaxed": -1.32}, "of_which_the_images'_correction_in_r²SCAN_eV": 0.08}, {"charge": "0", "searched_without": "any start from the hydroxyl beside trapped electrons, which with one electron may be a form too, and the lowest", "starting_structures": "3, of which 3 gave electrons to the conduction band", "no_form": "r²SCAN found none here, and the hybrids weren't tried."}, {"charge": "−1", "searched_as": "H⁻ on metal", "starting_structures": "45, of which 11 went to another place or bonding and 14 gave electrons to the conduction band", "hydrogen_is": "H on metal", "hydrogen": [{"nearest_O_Å": 2.421, "its_metals": "In at 1.84 Å (5 O), Zn at 1.93 Å (4 O)", "Bader_charge_e": -0.44}], "from_the_chosen_site_Å": 2.58, "film's_change": {"furthest_move": "O by 1.67 Å", "move_over_0.5_Å": "1 O", "bonds_broken": "1 Zn–O", "bonds_made": "2 Zn–O"}, "atoms_within_3.5_Å_xyz": "H 0.00 0.00 0.00; In 1.48 0.96 -0.52; Zn -1.07 -1.56 0.38; O -0.83 -0.75 2.15; In -1.36 1.09 -1.81; O -1.74 -1.01 -1.53; O -0.17 2.42 -0.80; O 2.36 -0.41 1.07; O 0.45 -2.57 -0.32; O 0.52 0.54 -2.65; In 0.27 -1.61 -2.27; Zn 1.05 -0.54 2.54; Zn -2.13 0.68 1.89; O 2.30 -1.03 -1.68; In 2.58 -2.35 -0.12", "H's_wavenumbers_cm⁻¹": [1460, 817, 675], "highest_filled_Kohn–Sham_level_with_over_8%_on_H,_where_near_or_over_the_valence_edge_eV": {"r²SCAN": -0.37, "HSE06": -1.29, "DD-PBE0": -1.95, "HISS": -2.06, "HSE06, relaxed": -1.37}, "formation_energy_eV": {"r²SCAN": 2.23, "HSE06": 2.14, "DD-PBE0": 1.85, "HISS": 1.8, "HSE06, relaxed": 2.1}, "of_which_the_images'_correction_in_r²SCAN_eV": 0.09, "to_add_for_a_free_energy_eV": {"for its H, against 0.05 bar of H₂": {"100 °C": 0.3, "250 °C": 0.42}}}, {"charge": "−1", "searched_as": "a hydroxyl beside two trapped electrons", "starting_structures": "98, of which 81 gave electrons to the conduction band", "hydrogen_is": "a hydroxyl", "hydrogen": [{"nearest_O_Å": 0.986, "next_O_Å": 1.74, "between_those_O_Å": 2.69, "nearest_O's_metals": "In at 2.16 Å (6 O), In at 2.18 Å (5 O)", "Bader_charge_e": 0.59}], "trapped_electrons": {"of_the_highest_filled_level": "In with 3 O has 20% (and gains 0.67 e), In with 4 O has 8% (and gains 0.25 e)", "closest_of_those_metals": "In–In at 2.95 Å, against 3.19 in the perfect film"}, "from_the_chosen_site_Å": 3.43, "film's_change": {"furthest_move": "O by 1.33 Å", "move_over_0.5_Å": "1 O", "bonds_broken": "3 In–O", "bonds_made": "1 Zn–O"}, "atoms_within_3.5_Å_xyz": "H 0.00 0.00 0.00; O 0.33 0.47 -0.80; O -0.17 -0.49 1.67; O -2.45 0.33 -0.43; In -1.31 0.26 -2.20; In 2.50 0.35 -0.58; Zn -0.08 -2.45 1.05; In -0.04 1.62 2.13; In -2.39 -0.60 1.51; O 2.43 1.22 1.33; O -0.42 2.96 0.59; O -0.72 -1.80 -2.39; O -1.94 -2.38 0.43; O 2.42 -0.97 -2.17; O -2.26 1.52 2.03; In -2.52 2.40 0.07", "H's_wavenumbers_cm⁻¹": [3312, 1054, 748], "trapped_electrons'_Kohn–Sham_level_eV": {"r²SCAN": 0.01, "HSE06": -0.46, "DD-PBE0": -1.09, "HISS": -0.88, "HSE06, relaxed": -0.6}, "formation_energy_eV": {"r²SCAN": 1.47, "HSE06": 1.17, "DD-PBE0": 0.89, "HISS": 0.84, "HSE06, relaxed": 1.12}, "of_which_the_images'_correction_in_r²SCAN_eV": 0.09, "to_add_for_a_free_energy_eV": {"for its H, against 0.05 bar of H₂": {"100 °C": 0.43}}, "relaxed_at_+1,_in_r²SCAN_at_the_lower_cutoff": {"over_the_form_given_at_+1_eV": 0.28, "film's_furthest_atom_from_its_first_place_Å": 0.76}}], "level_(+1/−1)_from_the_conduction_edge_eV": {"r²SCAN": 1.42, "HSE06": 1.26, "DD-PBE0": 0.97, "HISS": 1.0, "HSE06, relaxed": 1.22}, "that_level_with_each_form_at_−1_eV": {"searched as H⁻ on metal": {"r²SCAN": 1.8, "HSE06": 1.75, "DD-PBE0": 1.46, "HISS": 1.48, "HSE06, relaxed": 1.71}, "searched as a hydroxyl beside two trapped electrons": {"r²SCAN": 1.42, "HSE06": 1.26, "DD-PBE0": 0.97, "HISS": 1.0, "HSE06, relaxed": 1.22}}, "stable_charge_at_the_conduction_edge,_before_any_hop": {"r²SCAN": "+1", "HSE06": "+1", "DD-PBE0": "+1", "HISS": "+1", "HSE06, relaxed": "+1"}, "those_methods_agree_on_it": true, "repeats": [{"method": "Exact exchange with RPA correlation in our DFT code, on r²SCAN's orbitals, with a screening cutoff of 200 eV and at the same k-point and structures. The program warns of so coarse a mesh, but in one InGaZnO₄ cell a 2×2×2 one moved a level and two barriers by under 0.01 eV (about 1% of a barrier). The gap and the edge are G₀W₀'s, on r²SCAN, with a 2×2×2 mesh and a screening cutoff of 100 eV, and the images' correction is r²SCAN's.", "cell's_gap_eV": 2.12, "level_(+1/−1)_with_the_first_form_at_−1,_from_the_conduction_edge_eV": 1.35}], "notes": ["At charge +1, the film doesn't go back once the defect is undone, but in r²SCAN stays 0.21 eV over where it began.", "In the second form at −1, in r²SCAN, the highest filled level lies over the conduction edge or within 0.3 eV of it, so in a larger cell the band may take its electrons."], "note_on_the_runs": "A run of rough relaxations has up to four, with the time of all and the steps of the longest.", "run_times": ["rough r²SCAN relaxations of a search, in our DFT code, 32 runs (162 to 163 atoms): 50 to 689 s each on 8 vCPUs (AMD EPYC, Intel Xeon).", "relaxations with a learned potential, and not DFT, 2 runs (163 atoms): 7 to 8 s each on one shared H100.", "r²SCAN relaxation and single point, in our DFT code, 5 runs (162 to 163 atoms): 141 to 324 s each on 8 vCPUs (AMD EPYC, Intel Xeon).", "single points in HSE06, DD-PBE0, HISS, with the search for lower states, in our DFT code, 3 runs (162 to 163 atoms): 35 to 51 s each on one H200.", "HSE06 relaxation and single point, in our DFT code, 3 runs (162 to 163 atoms): 19 to 20 s each on one H200.", "r²SCAN force constants by finite differences, in our DFT code, 3 runs (163 atoms): 153 to 345 s each on 8 vCPUs (AMD EPYC).", "the molecule H₂ in each method, in our DFT code (2 atoms): 56 s on one H200.", "rough r²SCAN relaxations of a search, in our DFT code, 27 runs (162 to 163 atoms): 131 to 2,736 s each on 4 vCPUs (AMD EPYC, Intel Xeon).", "single points in HSE06, DD-PBE0, HISS, with the search for lower states, in our DFT code (163 atoms): 47 s on one H100.", "HSE06 relaxation and single point, in our DFT code (163 atoms): 28 s on one H100.", "single point with r²SCAN, then GW, in our DFT code (162 atoms): 34 s on one H200.", "single point with r²SCAN, then the RPA, in our DFT code, 2 runs (163 atoms): 79 to 80 s each on one H200.", "single points in r²SCAN, HSE06, DD-PBE0, HISS, with the search for lower states, in our DFT code (162 atoms): 109 s on one H200.", "single points in HSE06, with the search for lower states, in our DFT code (162 atoms): 41 s on one H200."]}